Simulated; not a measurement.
{"formula": "HfTi2PtN", "space_group": "P4/mmm", "property": "Bader charges", "method": {"name": "r²SCAN, with Bader's analysis of the density", "program": "our DFT code", "known_error": "In our tests on over 100 crystals, our DFT code's and VASP's mean charges of an element differed by 0.01 e in the median, and by about 0.3 e at most, in perchlorates, where our DFT code's match a calculation with all the electrons."}, "notes": ["A Bader charge is not an oxidation state: in a salt it's usually smaller, and in an alloy it also counts how the atoms share the space.", "Our own script averages the atoms' charges, and gives any maximum of the density on a bond between two like atoms of a non-metal or metalloid to those atoms.", "Electrons between the atoms, as in an electride, count as an atom's unless the density has a maximum there.", "The values leave out spin–orbit coupling."], "values": {"mean_charges_e": {"Hf": 1.78, "Ti": 1.47, "Pt": -2.7, "N": -2.03}, "mean_basin_volumes_Å3": {"Hf": 12.6, "Ti": 10.0, "Pt": 29.3, "N": 11.0}}, "structure": {"cell": {"a": 4.094, "c": 4.354}, "sites": [["Hf", "1a", 0, 0, 0], ["Ti", "2e", 0, 0.5, 0.5], ["Pt", "1c", 0.5, 0.5, 0], ["N", "1b", 0, 0, 0.5]], "relaxed_in": "r²SCAN", "starting_structure": "a calculated one from the Alexandria database"}, "ground_state": {"method": "r²SCAN", "program": "our DFT code", "energy_above_hull_meV_per_atom": 55, "magnetic_order": "none"}, "run_times": {"this_property": ["Our DFT code, r²SCAN single point with Bader charges (5 atoms, 1,152 k-points): 12 s on 4 vCPUs (AMD EPYC)."]}}